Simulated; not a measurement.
{"formula": "RuZn3", "space_group": "I4/mmm", "property": "altermagnetism and spin splitting", "method": {"name": "r²SCAN", "program": "dft", "known_error": "Its classing of a given order agreed with a second analysis for all 137 antiferromagnets in our tests, so it is as sure as the calculated order and structure."}, "notes": ["The remaining notes are on the crystal's structure and ground state.", "r²SCAN can give a metal moments that are too large, or that the real one lacks, and can choose the wrong order."], "caution": "The crystal's structure or ground state is in some doubt; see the notes after the results.", "values": {"is_altermagnet": false, "largest_spin_moment_within_a_sphere_μB": 0.72}, "structure": {"cell": {"a": 3.714, "c": 15.666}, "sites": [["Ru", "4e", 0, 0, 0.1191], ["Zn", "4c", 0, 0.5, 0], ["Zn", "4d", 0, 0.5, 0.25], ["Zn", "4e", 0, 0, 0.3713]], "relaxed_in": "r²SCAN", "starting_structure": "a measured one from the Crystallography Open Database"}, "ground_state": {"method": "r²SCAN", "program": "dft", "energy_above_hull_meV_per_atom": 0, "magnetic_order": "antiferromagnetic"}, "notes_on_the_results": {"notes": ["In the calculated order, spins are parallel out to 3.71 Å, and opposed in all of the Ru–Ru pairs at 3.73 Å and in all at 4.87 Å. The real crystal's pattern can be another.", "It isn't an altermagnet, since an inversion takes one spin's atoms to the other's, which makes the two spins' bands the same at every k-point. None of the orders that were searched is one.", "The remaining notes are on the crystal's structure and ground state.", "Learned potentials relaxed some other structures of this formula and put them higher, and DFT didn't calculate them, so one may still be lower.", "The ground state leaves out spin–orbit coupling, which is strong on Ru, and can change or remove the moments, and with them the order and any gap."]}}